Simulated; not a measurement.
{"formula": "Ca3Al", "space_group": "Cmcm", "property": "orbital make-up of the electronic states", "method": {"name": "r²SCAN, with Löwdin's projections of the states", "program": "our DFT code", "known_error": "In our tests on 61 crystals, our DFT code and VASP agreed within 0.05 eV on a centre and 1 point on a share nine times in ten, but another choice of orbitals often changes a share by 10 to 60% of itself, and typically moves a centre by 0.1 eV, or by 0.3 for an early metal's d and 0.7 for a metal's p."}, "notes": ["Our DFT code projects the states on free atoms' orbitals, made orthogonal by Löwdin's method, and our own script averages over energy, so counts and shares are approximate."], "caution": "Some of these results are doubtful; see the notes after them.", "structure": {"cell": {"a": 4.084, "b": 13.524, "c": 10.118}, "sites": [["Ca", "4c", 0, 0.0611, 0.25], ["Ca", "8f", 0, 0.3567, 0.0583], ["Al", "4c", 0, 0.7417, 0.25]], "relaxed_in": "r²SCAN", "starting_structure": "a calculated one from the Alexandria database"}, "values": {"filled_shells": null, "shares_at_the_fermi_level_percent": null}, "ground_state": {"method": "r²SCAN", "program": "our DFT code", "energy_above_hull_meV_per_atom": 45, "magnetic_order": "ferromagnetic", "kind_of_order_is_decided_in_this_method": false}, "notes_on_the_results": {"notes": ["A run for this analysis departs from the ground state's: a moment differs by 0.22 μB. So one of the two isn't converged, or they are in different states. For that reason its figures, which follow, don't count as the crystal's values. Filled states per atom, of the shells that this analysis covers, with their centre, and in brackets their mean energies around the 10% and the 90% mark: Al 3p, 3.5 electrons at −1.14 eV (−2.41 to −0.24). Energies are from the Fermi level, and states are counted down to −17 eV. A shell may have gaps between its marks, and a little weight in a distant band can pull either one far out.", "A run for this analysis departs from the ground state's: a moment differs by 0.22 μB. So one of the two isn't converged, or they are in different states. For that reason its figures, which follow, don't count as the crystal's values. States at the Fermi level, per eV and per atom of each element: Ca 3d 0.363 and Al 3p 0.517. So the states there are 53% Ca 3d, 25% Al 3p and 22% in other orbitals. The d shell of Ca is wide enough to take in part of its neighbours' states, so its share can be too high. All the states, of both spins, per eV and atom: 0.516 at the Fermi level. Below it they average 0.910 over 0.3 eV and 0.725 over 1.5 eV, and above it 0.794 and 1.013. Within 1.5 eV of the Fermi level, and averaged over about 0.1 eV, that density is highest (1.34) at +1.30 eV. It is lowest (0.46) at the lower end of that range.", "The remaining notes are on the crystal's structure and ground state.", "Another structure of this formula, one from Alexandria in space group Pnma, lies 12 meV per atom below the crystal.", "DFT often gives a metal weak moments that the real one lacks, so this one's may not be real."]}, "run_times": {"this_property": ["Our DFT code, r²SCAN single point with density of states, 8 runs (8 atoms, 2,023-point k-mesh for the density of states, spin-polarised): from 66 s (324 k-points) to 5.4 min (1,176 k-points) on 16 vCPUs, summing to 22 min.", "Of these, the runs added for the analysis of the shells (methods run: r²SCAN) used 1.8 vCPU-hours.", "Of these, the runs added for the analysis of the Fermi level (methods run: r²SCAN) used 4.1 vCPU-hours.", "A calculation may also rest on runs that weren't added for it."]}}